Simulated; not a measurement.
{"formula": "LaMg2Au2Sn2", "space_group": "R-3m", "property": "electric field gradients and quadrupole couplings", "method": {"name": "r²SCAN", "program": "dft", "known_error": "These runs use's own PAW data, which differ from the ground state's."}, "notes": ["The gradients are for atoms at rest. Vzz is the tensor's principal value of largest size. A coupling is the size of eQVzz/h, for the isotope's tabulated quadrupole moment Q (Stone, IAEA, INDC(NDS)-0833, 2021).", "Spin–orbit coupling is left out, which can move the gradients at and beside Au and Sn. In our tests it moved some heavy elements' by next to nothing, and Bi's in Bi₂Se₃ by over half."], "caution": "Some of these results are doubtful; see the notes after them.", "structure": {"cell": {"a": 4.603, "c": 26.156}, "sites": [["La", "3a", 0, 0, 0], ["Mg", "6c", 0, 0, 0.1388], ["Au", "6c", 0, 0, 0.4424], ["Sn", "6c", 0, 0, 0.2597]], "relaxed_in": "r²SCAN", "starting_structure": "a calculated one from the Alexandria database"}, "values": {"sites": {"La": {"Vzz_1e21_V_per_m2": 4.16, "asymmetry": 0.0, "isotope": "139La", "quadrupole_coupling_size_MHz": 20.7, "highest_NQR_line_MHz": 4.44}, "Mg": {"Vzz_1e21_V_per_m2": 1.1, "asymmetry": 0.0, "isotope": "25Mg", "quadrupole_coupling_size_MHz": 5.31, "highest_NQR_line_MHz": 1.59}, "Au": {"Vzz_1e21_V_per_m2": 3.85, "asymmetry": 0.0, "Vzz_axis": "along c (towards a neighbouring Au)", "isotope": "197Au", "quadrupole_coupling_size_MHz": 50.9, "highest_NQR_line_MHz": 25.5}, "Sn": {"Vzz_1e21_V_per_m2": null}}}, "ground_state": {"method": "r²SCAN", "program": "dft", "energy_above_hull_meV_per_atom": 51, "magnetic_order": "none"}, "notes_on_the_results": {"notes": ["In 10²¹ V/m², Vzz comes out as +0.5 (asymmetry 0.00) at Sn. That isn't given as a value, since it changes much with the k-points.", "At Au, a coarser mesh of k-points changes the gradient by 11%.", "By Löwdin's projections in the DFT code, Au's d orbitals hold 9.72 electrons, and dxy + dx²−y² − (dxz + dyz)/2 − dz² is −0.05, with z along the axis of Vzz. These counts move charge from anions to cations, so they compare only between sites with like neighbours, and to about 0.03 electron. A positive imbalance makes Vzz more positive, but uneven p orbitals, which aren't counted, often outweigh it.", "The gradient at Au is less sure than the known error says. Those of linear gold(I) were 11 to 38% too small, and those of square-planar gold(III) up to 1.9 mm/s off, most of all where the measured one is near zero.", "At La and Mg, a coarser mesh of k-points may change the gradient by up to a quarter, or by 0.04 × 10²¹ V/m² where it is small."]}, "run_times": {"this_property": ["r²SCAN single point with electric field gradients (7 atoms, 2,916 k-points): 75 s on 4 vCPUs (Intel Xeon).", "r²SCAN single point with electric field gradients on a coarser k-mesh as a check (7 atoms, 1,372 k-points): 41 s on 4 vCPUs (Intel Xeon).", "r²SCAN single point (7 atoms, 578 k-points): 13 s on 4 vCPUs (AMD EPYC).", "Together these used 8.6 vCPU-minutes."]}}